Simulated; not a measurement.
{"formula": "Hf2MnIr", "space_group": "Fm-3m", "property": "Bader charges", "method": {"name": "r²SCAN, with Bader's analysis of the density", "program": "our DFT code", "known_error": "In our tests on over 100 crystals, our DFT code's and VASP's mean charges of an element differed by 0.01 e in the median, and by about 0.3 e at most, in perchlorates, where our DFT code's match a calculation with all the electrons."}, "notes": ["A Bader charge is not an oxidation state: in a salt it's usually smaller, and in an alloy it also counts how the atoms share the space.", "Our own script averages the atoms' charges, and gives any maximum of the density on a bond between two like atoms of a non-metal or metalloid to those atoms.", "Electrons between the atoms, as in an electride, count as an atom's unless the density has a maximum there.", "The values leave out spin–orbit coupling."], "values": {"mean_charges_e": {"Hf": 1.56, "Mn": -0.6, "Ir": -2.52}, "mean_basin_volumes_Å3": {"Hf": 12.9, "Mn": 15.3, "Ir": 24.9}}, "structure": {"cell": {"a": 6.412}, "sites": [["Hf", "8c", 0.25, 0.25, 0.25], ["Mn", "4a", 0, 0, 0], ["Ir", "4b", 0.5, 0.5, 0.5]], "relaxed_in": "r²SCAN", "starting_structure": "a calculated one from the Materials Project"}, "ground_state": {"method": "r²SCAN", "program": "our DFT code", "energy_above_hull_meV_per_atom": 39, "magnetic_order": "none"}, "notes_on_the_results": {"notes": ["The remaining notes are on the crystal's structure and ground state.", "Spin–orbit coupling takes the ground state's density of states at the Fermi level from 0.14 to 0.11 per eV per atom. The states vary steeply with energy near the Fermi level, so their average can be far from the density at that level itself."]}, "run_times": {"this_property": ["Our DFT code, r²SCAN single point with Bader charges (4 atoms, 15×15×15 k-mesh): 14 s on 4 vCPUs (AMD EPYC)."]}}